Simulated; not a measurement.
{"formula": "FeCoB", "space_group": "Pnma", "property": "electric field gradients and quadrupole couplings", "method": {"name": "r²SCAN", "program": "dft", "known_error": "In our tests on 74 crystals, none a known magnet or with a U, 83 quadrupole couplings lay typically 10% from the measured ones, but small ones can be far off, and in four salts with nearly degenerate d orbitals Fe's Mössbauer splittings were mostly 1.6 to 3 times too large."}, "notes": ["The gradients are for atoms at rest. Vzz is the tensor's principal value of largest size. A coupling is the size of eQVzz/h, for the isotope's tabulated quadrupole moment Q (Stone, IAEA, INDC(NDS)-0833, 2021).", "The gradients are those of the magnetic state, whose order, uneven filling of the orbitals or slight distortion can give a site a gradient or an asymmetry that the structure's symmetry forbids. Where it makes a site's atoms differ, the largest is given. An NQR line leaves out the hyperfine field of that order, which would split it.", "The remaining notes are on the crystal's structure and ground state.", "r²SCAN puts the magnetic metals Cr, Fe and Co too low in energy beside many of their compounds, so one that has been made can seem unstable, most of all where that element is among its competing phases.", "r²SCAN can give a metal moments that are too large, or that the real one lacks, and can choose the wrong order."], "caution": "Some of these results are doubtful; see the notes after them.", "values": {"sites": {"Fe": {"Vzz_1e21_V_per_m2": 1.7, "asymmetry": 0.54}, "Co": {"Vzz_1e21_V_per_m2": 2.22, "asymmetry": 0.26, "isotope": "59Co", "quadrupole_coupling_size_MHz": 22.5, "highest_NQR_line_MHz": 4.8}, "B": {"Vzz_1e21_V_per_m2": 0.48, "asymmetry": 0.4, "Vzz_axis": "at 81° to its shortest bond (to Co)", "isotope": "11B", "quadrupole_coupling_size_MHz": 0.472, "highest_NQR_line_MHz": 0.242}}}, "structure": {"cell": {"a": 5.367, "b": 3.189, "c": 6.348}, "sites": [["Fe", "4c", 0.0248, 0.25, 0.1771], ["Co", "4c", 0.1551, 0.25, 0.5614], ["B", "4c", 0.2748, 0.25, 0.8709]], "relaxed_in": "r²SCAN", "starting_structure": "a calculated one from the Open Quantum Materials Database"}, "ground_state": {"method": "r²SCAN", "program": "dft", "energy_above_hull_meV_per_atom": 61, "magnetic_order": "ferromagnetic"}, "notes_on_the_results": {"notes": ["By Löwdin's projections, B's p orbital along the axis of Vzz holds 0.96 electrons, and the two across it 0.99 each on average. These counts move charge from anions to cations, so they compare only between sites with like neighbours, and to about 0.03 electron. In our tests an imbalance of under 0.2 electron followed the gradient poorly.", "At Fe and Co, a coarser mesh of k-points may change the gradient by up to a quarter, or by 0.04 × 10²¹ V/m² where it is small.", "The remaining notes are on the crystal's structure and ground state.", "Another structure of this formula, one from the Materials Project in space group Fmmm, lies 15 meV per atom below the crystal."]}, "run_times": {"this_property": ["r²SCAN single point with electric field gradients, 2 runs (12 atoms, spin-polarised): 35 s (840 k-points) and 73 s (1,600 k-points) on 16 vCPUs (AMD EPYC).", "r²SCAN single point (12 atoms, 840 k-points, spin-polarised): 52 s on 16 vCPUs (AMD EPYC).", "Together these used 43 vCPU-minutes."]}}